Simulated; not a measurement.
{"formula": "Ni3Rh7", "space_group": "C2/m", "property": "electric field gradients and quadrupole couplings", "method": {"name": "r²SCAN", "program": "our DFT code", "known_error": "In our tests on 74 crystals, none a known magnet or with a U, 83 quadrupole couplings lay typically 10% from the measured ones, but small ones can be far off, and in four salts with nearly degenerate d orbitals Fe's Mössbauer splittings were mostly 1.6 to 3 times too large."}, "notes": ["The gradients are for atoms at rest. Vzz is the tensor's principal value of largest size. A coupling is the size of eQVzz/h, for the isotope's tabulated quadrupole moment Q (Stone, IAEA, INDC(NDS)-0833, 2021). A site's number counts its element's sites in the structure's order.", "The gradients are those of the magnetic state, whose order, uneven filling of the orbitals or slight distortion can give a site a gradient or an asymmetry that the structure's symmetry forbids. Where it makes a site's atoms differ, the largest is given. An NQR line leaves out the hyperfine field of that order, which would split it.", "The remaining notes are on the crystal's structure and ground state.", "r²SCAN can give a metal moments that are too large, or that the real one lacks, and can choose the wrong order."], "caution": "Some of these results are doubtful; see the notes after them.", "values": {"sites": {"Ni1": {"Vzz_1e21_V_per_m2": -0.47, "asymmetry": 0.38, "Vzz_axis": "towards a neighbouring Rh", "isotope": "61Ni", "quadrupole_coupling_size_MHz": 1.84, "highest_NQR_line_MHz": 0.943}, "Ni2": {"Vzz_1e21_V_per_m2": -0.91, "asymmetry": 0.87, "Vzz_axis": "at 48° to its shortest bond (to Rh)", "isotope": "61Ni", "quadrupole_coupling_size_MHz": 3.56, "highest_NQR_line_MHz": 1.99}, "Rh1": {"Vzz_1e21_V_per_m2": 0.53, "asymmetry": 0.29}, "Rh2": {"Vzz_1e21_V_per_m2": 0.86, "asymmetry": 0.68}, "Rh3": {"Vzz_1e21_V_per_m2": null}, "Rh4": {"Vzz_1e21_V_per_m2": 0.61, "asymmetry": 0.87}}}, "structure": {"cell": {"a": 13.452, "b": 3.729, "c": 5.28, "beta": 101.45}, "sites": [["Ni", "2a", 0, 0, 0], ["Ni", "4i", 0.1998, 0, 0.5968], ["Rh", "2c", 0, 0, 0.5], ["Rh", "4i", 0.2009, 0, 0.1052], ["Rh", "4i", 0.3983, 0, 0.6997], ["Rh", "4i", 0.4002, 0, 0.1993]], "relaxed_in": "r²SCAN", "starting_structure": "a calculated one from the Alexandria database"}, "ground_state": {"method": "r²SCAN", "program": "our DFT code", "energy_above_hull_meV_per_atom": 31, "magnetic_order": "ferromagnetic"}, "notes_on_the_results": {"notes": ["In 10²¹ V/m², Vzz comes out as −0.33 (asymmetry 0.75) at Rh3. That isn't given as a value, since it changes much with the k-points.", "At Ni1, a coarser mesh of k-points changes the gradient by 9%.", "By Löwdin's projections, Ni1's d orbitals hold 8.69 electrons, and dxy + dx²−y² − (dxz + dyz)/2 − dz² is −0.02, with z along the axis of Vzz; Ni2's d orbitals hold 8.70 electrons, and dxy + dx²−y² − (dxz + dyz)/2 − dz² is −0.01, with z along the axis of Vzz. These counts move charge from anions to cations, so they compare only between sites with like neighbours, and to about 0.03 electron. A positive imbalance makes Vzz more positive, but uneven p orbitals, which aren't counted, often outweigh it.", "The gradient at Ni1 and Ni2 is less sure than the known error says. In our repeats of gradients over 0.3 × 10²¹ V/m² that passed our other checks, our DFT code's and VASP's sizes differed by over a quarter at 17 of 48 sites of Ni and 12 of 44 of Ir, against 4% of all others.", "At Rh1, Rh2 and Rh4, a coarser mesh of k-points may change the gradient by up to a quarter, or by 0.04 × 10²¹ V/m² where it is small.", "Where the asymmetry is near 1, Vzz's sign and axis say little."]}, "run_times": {"this_property": ["Our DFT code, r²SCAN single point with electric field gradients, 2 runs (10 atoms, spin-polarised): 2.7 min (1,500 k-points) and 6.4 min (3,456 k-points) on 16 vCPUs (Intel Xeon).", "Our DFT code, r²SCAN single point (10 atoms, 756 k-points, spin-polarised): 2.7 min on 16 vCPUs (Intel Xeon).", "Together these used 3.1 vCPU-hours."]}}